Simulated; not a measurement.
{"material": "amorphous SiO₂/largely crystalline HfO₂ with an oxide layer of 75% Sn and 25% Ge", "family": "dipole layers between amorphous silica and largely crystalline hafnia", "design": {"dopant": "Sn", "codopant": "Ge", "share": 25}, "added_cations_1e14_per_cm2": {"Ge": 1.81, "Sn": 5.44}, "method": "Learned potentials made this structure. NEP89 quenched the two films, and PET-MAD relaxed them, and then, with every mass set to 25 u, melted the middle of the stack at 5000 K, held it at 3200 K for 4.5 ps, cooled it to 1400 K in 9 ps and then to 100 K, and relaxed it. r²SCAN at 500 eV (PAW, Γ point, dipole correction) then relaxed it for up to 12 steps, towards 0.12 eV/Å. Atoms tagged 0 stayed where the potentials put them, and those tagged 2 moved as one body. The undoped stacks' and crystalline oxides' values were calculated beforehand in the DFT code, with the same PAW files. A threshold shift is the vacuum step of a blank, which is the same stack with a layer of HfO₂, less this stack's.", "check_against_measurements": "This method missed its check: for six elements, differences between mean shifts were 0.32 V off, where 0.25 was allowed and predicting no change gives 0.44. That supports a large change's direction, and not its size. The other quantities are unchecked. No measured shift was compared for Ge. No measured shift was compared for Sn.", "limits": "There is no silicon channel, gate metal or fixed charge, and the layer was put at the interface by hand. The potentials have no explicit long-range electrostatics. PET-MAD's energies favour large dipoles more than r²SCAN's do, so it probably exaggerates differences between layers. The slab's free faces can set its gap. The melt's height is fixed by an assumed volume for each oxide, which the added thickness mostly repeats.", "note": "This is one small glass. Its step scatters from glass to glass by 0.6 to 1.2 V, depending on the layer, so only the mean of many is a prediction. A state's shares are as the DFT code divides it among the atoms, and another division would give other shares.", "zero_of_the_shifts": "The blank only adds HfO₂ to HfO₂, which should shift nothing, yet its vacuum step lies 0.26 ± 0.05 V from that of the stack with no layer, for an unknown cause. So the zero of these shifts is unsure by about that much, and those from the blank were mostly more negative than the measured ones.", "threshold_shift_of_all_cells_V": {"mean": 0.03, "standard_error": 0.074, "cells": 123, "mean_from_the_stack_with_no_layer": 0.295}, "r2SCAN": {"vacuum_step_hafnia_less_silica_eV": -1.064, "slab_gap_eV": 2.809, "highest_filled_state_shares": {"O": 0.96, "Si": 0.0, "Hf": 0.04, "Sn": 0.01, "Ge": 0.0}, "lowest_empty_state_shares": {"O": 0.56, "Si": 0.02, "Hf": 0.08, "Sn": 0.31, "Ge": 0.02}, "threshold_shift_V": -0.611, "largest_force_left_eV_per_angstrom": 1.911, "dopants": {"Ge": {"effective_coordination_number": 3.96, "oxygen_bond_angstrom": 1.751, "share_of_its_oxygens_on_Si": 0.38, "share_of_its_oxygens_on_Hf": 0.5}, "Sn": {"effective_coordination_number": 4.7, "oxygen_bond_angstrom": 2.027, "share_of_its_oxygens_on_Si": 0.36, "share_of_its_oxygens_on_Hf": 0.64}}, "Si_O_Si_bridges": 40, "oxygens_on_one_Si": 16, "O_O_bonds": 0}, "structure_from_the_learned_potentials": {"cell_angstrom": [10.5, 10.5, 29.0], "elements": "O O O Si O O O Si Si Si O O O O Si O O O O O O O O O O Si Si O O O Si Si O Si O O Si O O O Si Si Si O Si O O Si O O O O O O O O Si O Si O O Si Si O Si O Si Si O Si O O O Hf O O Hf O O Hf O O O Hf O O Hf Hf Hf O O Hf Hf O O O Hf Hf O O O O O O O Hf O Hf Hf Hf O O O O O O O Hf O O Hf O O Hf O Hf O O O Hf Hf O Hf O O O O O O O O Hf Hf O O Sn O Sn Sn O O O O O O Sn O O O O Sn O Ge Sn O Ge O O", "tags": "100111011010110110000010100110101110001000001010011100100010110000110111221221111112122221112211212222122111121212221111221121111111212112222121111111111111111111111111", "positions_angstrom": [[6.645, 4.166, 15.646], [8.244, 7.063, 5.023], [1.873, 1.411, 6.842], [2.097, 4.732, 10.597], [3.216, 5.331, 14.714], [2.317, 6.223, 10.013], [1.326, 9.439, 7.112], [7.094, 6.58, 10.476], [0.06, 2.659, 9.509], [7.905, 9.722, 8.319], [7.384, 2.681, 12.135], [9.821, 8.393, 6.302], [8.13, 7.823, 10.719], [5.467, 1.026, 11.86], [4.308, 3.884, 6.232], [0.498, 10.378, 11.349], [5.746, 3.048, 10.077], [9.495, 9.501, 8.648], [7.973, 9.884, 5.108], [5.726, 4.216, 5.508], [7.394, 2.097, 5.376], [3.8, 10.243, 7.337], [9.874, 1.413, 13.384], [7.485, 3.846, 7.425], [7.323, 5.978, 8.996], [7.238, 3.66, 5.812], [0.405, 1.994, 6.592], [0.85, 4.049, 9.854], [0.486, 5.264, 15.967], [1.698, 5.361, 7.579], [5.024, 7.983, 11.914], [2.68, 9.256, 7.959], [3.437, 3.927, 10.284], [1.802, 0.375, 10.512], [9.73, 2.207, 10.947], [7.784, 0.582, 7.438], [1.443, 4.853, 6.048], [3.001, 4.612, 5.537], [9.642, 9.544, 16.066], [8.394, 4.509, 5.034], [8.338, 4.94, 8.283], [3.43, 1.327, 7.232], [1.965, 6.646, 8.518], [0.536, 7.417, 8.575], [7.511, 9.27, 11.153], [4.382, 4.26, 7.836], [9.018, 4.061, 9.515], [0.031, 8.687, 7.704], [7.431, 8.528, 7.28], [1.304, 1.605, 9.625], [2.376, 9.719, 9.508], [6.371, 8.879, 12.261], [0.649, 3.451, 5.955], [0.347, 5.81, 5.245], [7.047, 9.858, 9.677], [4.195, 2.248, 6.145], [9.213, 5.822, 5.56], [9.158, 5.789, 7.187], [5.851, 2.59, 11.679], [9.852, 1.128, 5.712], [4.395, 6.903, 12.933], [9.793, 0.781, 11.949], [8.248, 0.815, 5.884], [3.086, 7.684, 7.899], [8.273, 8.459, 5.865], [10.147, 2.132, 7.987], [3.931, 6.84, 14.507], [4.412, 3.307, 9.186], [3.798, 1.894, 8.704], [7.462, 2.905, 16.298], [2.892, 7.974, 14.945], [5.547, 7.126, 10.614], [9.279, 0.93, 21.701], [5.355, 9.767, 22.402], [7.444, 6.634, 21.037], [4.081, 2.624, 23.599], [5.554, 6.088, 22.089], [9.585, 0.806, 17.966], [9.707, 7.73, 21.326], [2.476, 4.697, 16.714], [8.784, 3.577, 17.022], [3.737, 4.329, 18.631], [9.514, 4.972, 19.178], [2.974, 7.65, 23.345], [5.848, 7.641, 17.637], [1.187, 4.3, 21.906], [5.448, 2.554, 22.059], [7.908, 0.888, 23.237], [0.517, 6.297, 21.889], [8.293, 2.417, 19.427], [5.755, 2.347, 19.9], [6.837, 7.879, 19.388], [2.734, 4.303, 23.208], [3.535, 9.605, 23.794], [9.048, 3.87, 21.462], [2.963, 1.915, 19.345], [0.116, 2.499, 22.166], [10.104, 2.667, 18.243], [6.154, 8.036, 22.89], [7.003, 5.875, 23.586], [3.941, 4.208, 21.563], [6.469, 4.273, 21.682], [6.396, 2.223, 17.32], [8.868, 9.409, 23.199], [1.28, 8.245, 22.436], [1.058, 8.625, 15.564], [0.094, 7.39, 14.242], [3.517, 6.882, 19.238], [7.706, 4.273, 19.823], [8.13, 7.509, 22.76], [7.009, 9.953, 18.113], [9.277, 2.558, 23.718], [8.615, 6.242, 15.837], [1.604, 2.633, 23.771], [1.705, 6.059, 23.65], [1.258, 0.642, 22.23], [5.342, 6.775, 15.251], [4.59, 2.488, 18.142], [1.722, 10.055, 17.094], [1.2, 4.12, 18.162], [10.366, 9.738, 21.637], [4.008, 7.678, 21.687], [8.652, 9.675, 20.008], [2.577, 1.161, 15.642], [6.292, 10.445, 23.977], [2.214, 3.839, 19.923], [6.035, 9.362, 20.463], [0.581, 2.561, 20.126], [3.942, 0.448, 14.26], [9.767, 9.364, 18.226], [2.512, 10.431, 18.847], [3.489, 8.826, 19.188], [8.041, 4.201, 23.084], [3.093, 6.417, 17.346], [6.572, 0.826, 21.672], [1.944, 6.016, 20.227], [0.762, 9.772, 19.711], [6.802, 2.64, 23.567], [9.433, 5.934, 23.096], [3.958, 0.828, 21.723], [4.16, 5.916, 23.608], [6.666, 5.99, 16.468], [2.834, 1.024, 23.37], [5.289, 6.456, 19.989], [0.697, 2.047, 16.416], [7.244, 0.671, 19.674], [2.12, 2.557, 14.24], [9.877, 0.917, 15.334], [3.172, 3.845, 13.345], [7.403, 5.476, 11.593], [3.497, 2.975, 16.421], [8.493, 10.34, 11.799], [0.496, 7.718, 17.415], [9.611, 4.677, 13.345], [1.902, 4.77, 12.177], [8.699, 4.011, 11.689], [3.903, 9.144, 11.822], [4.936, 3.533, 12.632], [8.591, 7.578, 18.315], [2.802, 1.037, 11.601], [9.826, 6.096, 17.588], [1.181, 10.43, 14.676], [9.942, 5.843, 14.595], [5.692, 9.629, 16.575], [6.89, 5.21, 18.295], [4.048, 0.25, 12.546], [8.048, 1.717, 15.367], [4.052, 0.593, 17.363]]}, "structure_after_r2SCAN": {"cell_angstrom": [10.5, 10.5, 29.0], "elements": "O O O Si O O O Si Si Si O O O O Si O O O O O O O O O O Si Si O O O Si Si O Si O O Si O O O Si Si Si O Si O O Si O O O O O O O O Si O Si O O Si Si O Si O Si Si O Si O O O Hf O O Hf O O Hf O O O Hf O O Hf Hf Hf O O Hf Hf O O O Hf Hf O O O O O O O Hf O Hf Hf Hf O O O O O O O Hf O O Hf O O Hf O Hf O O O Hf Hf O Hf O O O O O O O O Hf Hf O O Sn O Sn Sn O O O O O O Sn O O O O Sn O Ge Sn O Ge O O", "tags": "100111011010110110000010100110101110001000001010011100100010110000110111221221111112122221112211212222122111121212221111221121111111212112222121111111111111111111111111", "positions_angstrom": [[7.121, 3.567, 15.256], [8.244, 7.063, 5.023], [1.873, 1.411, 6.842], [2.14, 4.69, 10.614], [3.691, 4.962, 14.68], [2.297, 6.173, 10.013], [1.326, 9.439, 7.112], [7.163, 6.478, 10.536], [0.143, 2.553, 9.492], [7.905, 9.722, 8.319], [7.485, 2.494, 11.986], [9.821, 8.393, 6.302], [8.148, 7.751, 10.799], [5.55, 0.852, 11.475], [4.308, 3.884, 6.232], [0.498, 10.193, 11.162], [5.833, 3.048, 9.962], [9.495, 9.501, 8.648], [7.973, 9.884, 5.108], [5.726, 4.216, 5.508], [7.394, 2.097, 5.376], [3.8, 10.243, 7.337], [10.244, 1.075, 13.3], [7.485, 3.846, 7.425], [7.353, 5.956, 9.033], [7.238, 3.66, 5.812], [0.405, 1.994, 6.592], [0.887, 3.936, 9.956], [0.933, 4.44, 15.686], [1.698, 5.361, 7.579], [5.031, 7.848, 11.861], [2.68, 9.256, 7.959], [3.502, 3.899, 10.312], [1.835, 0.285, 10.471], [9.76, 2.025, 10.85], [7.784, 0.582, 7.438], [1.443, 4.853, 6.048], [3.001, 4.612, 5.537], [10.019, 8.733, 15.675], [8.394, 4.509, 5.034], [8.338, 4.94, 8.283], [3.43, 1.327, 7.232], [1.965, 6.646, 8.518], [0.536, 7.417, 8.575], [7.502, 9.198, 11.161], [4.382, 4.26, 7.836], [9.066, 4.047, 9.474], [0.031, 8.687, 7.704], [7.431, 8.528, 7.28], [1.386, 1.523, 9.578], [2.446, 9.654, 9.508], [6.326, 8.804, 12.246], [0.649, 3.451, 5.955], [0.347, 5.81, 5.245], [7.062, 9.786, 9.69], [4.195, 2.248, 6.145], [9.213, 5.822, 5.56], [9.158, 5.789, 7.187], [5.97, 2.418, 11.487], [9.852, 1.128, 5.712], [4.345, 6.865, 12.945], [9.854, 0.612, 11.835], [8.248, 0.815, 5.884], [3.086, 7.684, 7.899], [8.273, 8.459, 5.865], [10.147, 2.132, 7.987], [4.476, 6.432, 14.553], [4.443, 3.298, 9.157], [3.798, 1.894, 8.704], [7.816, 2.263, 15.975], [3.803, 7.64, 15.56], [5.595, 6.926, 10.657], [9.55, -0.198, 21.362], [5.627, 8.639, 22.062], [7.791, 5.456, 20.672], [4.353, 1.496, 23.26], [5.826, 4.96, 21.75], [9.648, -0.065, 17.659], [9.953, 6.657, 20.939], [2.866, 3.921, 16.517], [9.165, 2.888, 16.718], [4.085, 3.388, 18.41], [9.952, 4.154, 18.972], [3.246, 6.522, 23.006], [6.008, 6.718, 17.425], [1.458, 3.172, 21.567], [5.72, 1.426, 21.72], [8.18, -0.24, 22.898], [0.789, 5.169, 21.55], [8.508, 1.607, 19.087], [5.962, 1.132, 19.571], [7.258, 6.789, 19.113], [3.006, 3.175, 22.869], [3.807, 8.477, 23.455], [9.375, 2.821, 21.136], [3.255, 1.0, 19.032], [0.388, 1.371, 21.827], [10.367, 1.788, 17.964], [6.425, 6.908, 22.551], [7.275, 4.747, 23.247], [4.212, 3.08, 21.224], [6.74, 3.145, 21.343], [6.684, 1.791, 17.021], [9.14, 8.281, 22.86], [1.552, 7.117, 22.097], [1.524, 7.983, 15.41], [0.936, 6.639, 14.056], [3.864, 6.009, 19.173], [8.101, 3.53, 19.553], [8.401, 6.381, 22.421], [6.786, 9.295, 17.637], [9.549, 1.43, 23.379], [9.158, 5.559, 15.431], [1.875, 1.505, 23.432], [1.976, 4.931, 23.311], [1.53, -0.486, 21.891], [6.072, 6.29, 14.842], [4.93, 1.604, 17.863], [1.732, 9.296, 17.099], [1.533, 3.204, 17.87], [10.637, 8.61, 21.298], [4.28, 6.55, 21.348], [8.74, 8.639, 19.459], [2.831, 0.675, 15.28], [6.564, 9.317, 23.637], [2.513, 2.86, 19.631], [6.265, 8.107, 20.136], [0.888, 1.467, 19.753], [4.237, 0.102, 13.967], [10.106, 8.496, 17.818], [2.622, 9.629, 18.767], [3.849, 8.052, 18.707], [8.312, 3.073, 22.745], [3.39, 5.594, 17.308], [6.843, -0.302, 21.333], [2.287, 5.02, 20.0], [0.969, 8.718, 19.456], [7.074, 1.512, 23.228], [9.705, 4.806, 22.757], [4.23, -0.3, 21.384], [4.431, 4.788, 23.269], [7.252, 5.323, 16.102], [3.105, -0.104, 23.03], [5.63, 5.323, 19.676], [0.915, 1.214, 16.198], [7.538, -0.212, 19.232], [2.361, 2.326, 14.194], [10.112, 0.161, 15.065], [3.332, 3.612, 13.165], [7.527, 5.374, 11.643], [3.889, 2.213, 16.184], [8.501, 10.237, 11.842], [0.841, 6.874, 17.085], [9.954, 4.227, 13.007], [2.056, 4.709, 12.223], [8.753, 3.863, 11.511], [3.912, 8.97, 11.565], [5.098, 3.249, 12.571], [8.891, 6.749, 17.772], [2.819, 0.918, 11.603], [10.214, 5.201, 17.281], [1.581, 9.746, 14.453], [10.53, 5.185, 14.312], [5.085, 8.415, 17.005], [7.453, 4.62, 17.987], [4.21, 0.055, 12.245], [8.297, 0.969, 15.143], [4.17, -0.298, 16.941]]}, "run_times": ["melt and quench of 2 cells with the learned potential PET-MAD, 64 runs (168 atoms): 3,478 to 8,667 s each on 4 vCPUs (AMD EPYC).", "r²SCAN relaxation, 128 runs (168 atoms): 98 to 833 s each on 16 vCPUs (AMD EPYC, Intel Xeon).", "HSE06 single point, 4 runs (168 atoms): 520 to 907 s each on 16 vCPUs (AMD EPYC, Intel Xeon)."]}